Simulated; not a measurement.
{"formula": "C24H16Cl4I2N4O4Ru2", "space_group": "P-1", "property": "effective masses", "method": {"name": "r²SCAN+rVV10 without spin–orbit coupling or phonons, as the bare bands' conductivity masses, averaged over each edge's carriers at 300 K", "program": "The DFT code and BoltzTraP2 26.3.1"}, "notes": ["A carrier's mass is the harmonic mean over directions.", "The distance to the next band is the least at one k-point, among the states within 0.1 eV of the edge.", "A density-of-states mass gives the effective density of states at 300 K, and can lie under the conductivity mass where a band isn't parabolic.", "Spin–orbit coupling on its heavy atoms can change the masses markedly.", "Values are capped at 50 mₑ. A heavier mass is only rough, and the interpolation's noise can make it far too light.", "Coordinates of k are in the reciprocal axes of the conventional cell.", "The remaining notes are on the crystal's structure and ground state.", "In a crystal of molecules, the gap in r²SCAN+rVV10 was typically 35 to 45% narrower than by G₀W₀ in our tests."], "values": {"electron_mass_mₑ": 5.9, "electron_masses_by_direction_mₑ": {"at 14° from a": 3.9, "at 25° from the normal to the ac plane": 4.6, "at 12° from [1−1−1]": 28}, "electron_density_of_states_mass_mₑ": 6.2, "effective_density_of_conduction_states_at_300_K_per_cm3": 3.9e+20, "conduction_bottom_at": "zone-boundary point k = (0.5, 0.5, 0)", "distance_to_the_next_conduction_band_eV": 0.01, "hole_mass_mₑ": 16, "hole_masses_by_direction_mₑ": {"at 14° from [11−1]": 7.4, "at 17° from [1−1−1]": 26, "at 26° from [101]": "over 50"}, "hole_density_of_states_mass_mₑ": 12, "effective_density_of_valence_states_at_300_K_per_cm3": 1e+21, "valence_top_at": "Γ", "distance_to_the_next_valence_band_eV": 0.0}, "structure": {"cell": {"a": 6.629, "b": 9.339, "c": 12.88, "alpha": 71.04, "beta": 80.44, "gamma": 84.08}, "sites": [["N", "2i", 0.0863, 0.2748, 0.1627], ["N", "2i", 0.4081, 0.2022, 0.2701], ["H", "2i", 0.0816, 0.6087, 0.2102], ["H", "2i", 0.1269, 0.7912, 0.9114], ["H", "2i", 0.2288, 0.3447, 0.8826], ["H", "2i", 0.2445, 0.806, 0.5664], ["H", "2i", 0.337, 0.5521, 0.9421], ["H", "2i", 0.3366, 0.5563, 0.2862], ["H", "2i", 0.3787, 0.9624, 0.6582], ["H", "2i", 0.3842, 0.5365, 0.5988], ["Ru", "2i", 0.2757, 0.0717, 0.1942], ["C", "2i", 0.0338, 0.5223, 0.1819], ["C", "2i", 0.0837, 0.7007, 0.8854], ["C", "2i", 0.1298, 0.9645, 0.1343], ["C", "2i", 0.1453, 0.3842, 0.1973], ["C", "2i", 0.1409, 0.452, 0.8689], ["C", "2i", 0.2014, 0.5659, 0.9025], ["C", "2i", 0.3245, 0.3445, 0.2559], ["C", "2i", 0.3653, 0.7589, 0.6168], ["C", "2i", 0.4009, 0.4417, 0.3003], ["C", "2i", 0.4411, 0.8478, 0.6676], ["C", "2i", 0.4437, 0.6108, 0.6347], ["C", "2i", 0.458, 0.9029, 0.2294], ["O", "2i", 0.0308, 0.8936, 0.1067], ["O", "2i", 0.43, 0.2005, 0.7465], ["I", "2i", 0.0085, 0.656, 0.4542], ["Cl", "2i", 0.0578, 0.991, 0.3679], ["Cl", "2i", 0.4913, 0.1941, 0.0251]], "relaxed_in": "r²SCAN+rVV10", "starting_structure": "a measured one from the Crystallography Open Database"}, "ground_state": {"method": "r²SCAN+rVV10", "program": "dft", "energy_above_hull_meV_per_atom": 210, "magnetic_order": "none"}, "notes_on_the_results": {"notes": ["Holes, whose edge lies at Γ: 7.36 mₑ at 14° from [11−1], 25.9 at 17° from [1−1−1] and 110 at 26° from [101], with a harmonic mean of 16.3. Their density-of-states mass, with all bands and valleys, is 11.7 mₑ. At the edge's own wavevector, the next band lies 0.14 eV lower. Among the states within 0.1 eV of the edge, that vertical distance falls to zero."], "on_the_method": {"known_error": "We have no test on crystals of molecules or on bands as narrow as its electrons' and holes', whose masses depend strongly on the functional, and whose real carriers often hop as small polarons."}}, "run_times": {"this_property": ["r²SCAN+rVV10 single point with band energies, 5 runs (56 atoms, 18 k-points): from 35 s (bands at 43 k-points) to 4.4 min (bands at 320 k-points) on 16 vCPUs (Intel Xeon), summing to 10 min.", "BoltzTraP2, band interpolation and Boltzmann transport (56 atoms, 9 bands, 453 irreducible k-points): 5 s on 4 vCPUs (Intel Xeon).", "Together these used 2.8 vCPU-hours."]}}